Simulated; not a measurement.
{"formula": "GaIrS", "space_group": "Pmn2_1", "property": "Mössbauer parameters", "of": {"nucleus": "193Ir"}, "method": {"name": "r²SCAN", "program": "dft", "known_error": "These runs use's own PAW data, which differ from the ground state's."}, "notes": ["Spin–orbit coupling is left out, which can move the gradients at and beside Ir. In our tests it moved some heavy elements' by next to nothing, and Bi's in Bi₂Se₃ by over half.", "The remaining notes are on the crystal's structure and ground state.", "With spin–orbit coupling a gap in r²SCAN is usually too narrow, so it needn't be nearer the real one than the gap without."], "values": {"sites": {"Ir": {"isomer_shift_mm_per_s": -0.55, "quadrupole_splitting_mm_per_s": 5.07, "Vzz_1e21_V_per_m2": 31.1, "asymmetry": 0.59, "Vzz_axis": "along a"}}}, "structure": {"cell": {"a": 2.924, "b": 5.437, "c": 6.151}, "sites": [["Ga", "2a", 0, 0.0778, 0], ["Ir", "2a", 0, 0.2789, 0.3561], ["S", "2a", 0, 0.4225, 0.7376]], "relaxed_in": "r²SCAN", "starting_structure": "a calculated one from the Alexandria database"}, "ground_state": {"method": "r²SCAN", "program": "dft", "energy_above_hull_meV_per_atom": 64, "magnetic_order": "none"}, "notes_on_the_results": {"notes": ["The parameters are for atoms at rest. Velocities are for the γ ray of 73 keV. The splitting has the sign of eQVzz, for the ground level's tabulated quadrupole moment Q of +751 mb (Stone, IAEA, INDC(NDS)-0833, 2021).", "By Löwdin's projections in the DFT code, Ir's d orbitals hold 7.95 electrons, and dxy + dx²−y² − (dxz + dyz)/2 − dz² is +0.27, with z along the axis of Vzz. These counts move charge from anions to cations, so they compare only between sites with like neighbours, and to about 0.03 electron. A positive imbalance makes Vzz more positive, but uneven p orbitals, which aren't counted, often outweigh it.", "The isomer shift is against Ir metal, from the density at the nucleus by a straight line that is fitted to the measured shifts of 7 sites. So few sites make the known error itself unsure, and five of them are complex ions, which we calculated in salts of our own choice.", "The remaining notes are on the crystal's structure and ground state.", "At its size, the gap in r²SCAN is typically 20 to 40% too narrow, by our tests, and can be under half the real one."]}, "run_times": {"this_property": ["r²SCAN single point with electric field gradients (6 atoms, 360 k-points): 18 s on 4 vCPUs (Intel Xeon).", "r²SCAN single point (6 atoms, 360 k-points): 14 s on 4 vCPUs (AMD EPYC).", "Together these used 2.1 vCPU-minutes."]}}